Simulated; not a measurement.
{"formula": "Ti4MnRh", "space_group": "P4/mmm", "property": "Bader charges", "method": {"name": "r²SCAN, with Bader's analysis of the density", "program": "our DFT code", "known_error": "In our tests on over 100 crystals, our DFT code's and VASP's mean charges of an element differed by 0.01 e in the median, and by about 0.3 e at most, in perchlorates, where our DFT code's match a calculation with all the electrons."}, "notes": ["Sites are numbered by element in the order of the structure's list, and are given only where an element's atoms differ by 0.05 e or more.", "A Bader charge is not an oxidation state: in a salt it's usually smaller, and in an alloy it also counts how the atoms share the space.", "Our own script averages the atoms' charges, and gives any maximum of the density on a bond between two like atoms of a non-metal or metalloid to those atoms.", "Electrons between the atoms, as in an electride, count as an atom's unless the density has a maximum there.", "The remaining notes are on the crystal's structure and ground state.", "r²SCAN can give a metal moments that are too large, or that the real one lacks, and can choose the wrong order."], "values": {"mean_charges_e": {"Ti": 0.74, "Mn": -1.3, "Rh": -1.66}, "charges_of_unlike_sites_e": {"Ti1": 0.71, "Ti2": 0.77}, "mean_basin_volumes_Å3": {"Ti": 12.6, "Mn": 18.2, "Rh": 21.4}}, "structure": {"cell": {"a": 3.06, "c": 9.623}, "sites": [["Ti", "2g", 0, 0, 0.337], ["Ti", "2h", 0.5, 0.5, 0.1518], ["Mn", "1a", 0, 0, 0], ["Rh", "1d", 0.5, 0.5, 0.5]], "relaxed_in": "r²SCAN", "starting_structure": "a calculated one from the Open Quantum Materials Database"}, "ground_state": {"method": "r²SCAN", "program": "our DFT code", "energy_above_hull_meV_per_atom": 59, "magnetic_order": "antiferromagnetic"}, "run_times": {"this_property": ["Our DFT code, r²SCAN single point with Bader charges (12 atoms, 512 k-points, spin-polarised): 43 s on 16 vCPUs (AMD EPYC)."]}}